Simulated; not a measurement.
{"defect": "a vacancy of O", "passivant": "F", "place": "2.1 Å into the amorphous Al₂O₃ from interface 1, amorphous Al₂O₃ under amorphous SiO₂", "stack": "amorphous Al₂O₃ on amorphous SiO₂", "series": ["the passivants of one O vacancy (at O98, a vacancy of O) in a stack of amorphous Al₂O₃ on amorphous SiO₂, by the passivant", "F at the O vacancy of amorphous Al₂O₃ in a stack of amorphous Al₂O₃ on amorphous SiO₂, by its depth at interface 1, amorphous Al₂O₃ under amorphous SiO₂"], "model": "The clean cell has 235 atoms and is 11.0 × 11.0 Å in the plane. It repeats 11 Å of amorphous Al₂O₃ and 13 Å of amorphous SiO₂, with no vacuum. The periodic stack has 11 Å of amorphous Al₂O₃ and 13 Å of amorphous SiO₂, with two abrupt interfaces and no hydrogen. Both glasses were melted and quenched together, with walls to keep their cations from mixing, on the learned potential NEP89, and then annealed on the learned potential PET-MAD, while a restraint kept the layers from polarising along the normal. This one was chosen from 8 that r²SCAN relaxed, by their energies, gaps, built-in fields and odd coordinations. r²SCAN aged it by keeping whichever of 140 local disturbances lowered it, and relaxed its atoms and its period at a fixed area. It is one model of many possible local structures.", "method": "Plane-wave PAW DFT in our DFT code, with waves that fade out about a cutoff of 510 eV and end at 561, the one k-point (¼, ¼, ¼) and 0.01 eV of Gaussian smearing. The meta-GGA r²SCAN and the screened hybrid HSE06 each relaxed all the atoms, at a fixed lattice. The learned potential PET-MAD, which knows no charge, relaxed 82 starts of the bare defect and 46 with the passivant, and proposed their forms. Rough neutral single points, and then the relaxed states' orbitals, suggested which charges could be stable with the Fermi level between about -0.3 and 5.7 eV on HSE06's scale below. No charge past ±4 was tried, nor past ±2 in a cell that differs from the clean one only by an O atom or an added H. r²SCAN relaxed the likeliest forms, and any that were built by rule, with the charge +2, +1 or 0 when bare and +1, 0 or −1 with the passivant. In each charge that the bare defect or the passivated one held, it also relaxed any new form among the lowest two that another learned potential found from those forms and 32 or more distortions. For the bare and the passivated defect that search had two rounds, whose starts and forms are counted together, repeats included. The second had more and other distortions, and handed up to twice as many forms to r²SCAN. HSE06 relaxed the lowest of them, and further starts. Each charge's lowest state was then solved again with a free spin and a search for lower electronic states. A charge counts only if it stays at the defect, and its periodic images are removed by this study's own solution of Komsa and Pasquarello's model for layered dielectrics. The single points are only of the charges that HSE06 holds. So small a cell can't show a shallow level. A layer's band edges are calculated apart, in the same functional on a k-mesh, and lined up by the potential at its inner atoms. They are the bulk material's, and lack a thin layer's confinement, though a monolayer's are those of the lone sheet. A crystal's have r²SCAN's shift from spin–orbit coupling, which nothing else has, and a glass's lie in the tails of its bands. No energy has vibrations or temperature.", "known_errors": "Against 10 measured activation energies of H₂'s reaction with dangling bonds and of the H's loss, with zero-point terms, HSE06 was 0.35 eV off on average (16% of their size). That missed our marks, but beat predicting no change between like cases. The others' mean misses were: HISS 0.36 eV (17%), r²SCAN 0.39 eV (18%). At the Si and Ge of a channel, its barriers counted from H₂ in the gas were on average 0.33 eV too low (21%), and its energies to free an H atom 0.48 eV too high (18%). Some of the measured barriers count from H₂ dissolved in the oxide, which could move that first error by 0.1 eV (6%) either way. Those are all in Si, SiGe, SiC or SiO₂, and no other material's, passivant's or step's energy was checked. r²SCAN's anharmonic X–H stretches were on average 2.6% from 12 measured ones, some of them on free surfaces. That failed our check, as it did no better between like cases than predicting no change. Against 10 measured levels of dangling bonds at Si and SiC under SiO₂, HSE06 was 0.58 eV off on average (28% of the gap). That failed our check, as it did no better between like cases than predicting no change. On Si its +1/0 levels were on average 0.31 eV too low (28%), and its 0/−1 levels 0.13 eV too high (12%). On SiC those of a C adatom over a second-layer C, which may not be the measured centre, were 2.01 eV too high (62%). Against 46 measured levels of main-group defects in bulk crystals, placed in the middle of such stacks' channels, HSE06 gave a value for 43, and was 0.13 eV off on average (7% of the gap). That missed our marks, but beat predicting no change between like cases. Against 24 measured levels of transition metals placed likewise, HSE06 was 0.18 eV off on average (13% of the gap). That passed our check. Against 9 measured levels in insulators, which are less surely assigned, HSE06 gave a value for 7, and was 0.54 eV off on average (8% of the insulator's calculated gap), mostly too low. That missed our marks, but beat predicting no change between like cases. Against 36 measured valence offsets at insulators, HSE06 was 0.73 eV off on average (36% of their size), mostly too low. That missed our marks, but beat predicting no change between like cases. HSE06's isotropic hyperfine couplings were a median of 22% from 9 measured ones. That missed our marks, but beat predicting no change between like cases. A 4×4 k-mesh moved r²SCAN's formation energies of seven defects by up to 0.03 eV (about 1%) in a stack on Si that is 12 Å wide, and a Si vacancy's by 0.18 eV (about 5%) in one of 11 Å. The search for forms had one round unless the method says two, and it can miss a lower one, above all in a glass. After one round, a harder search put some charge over 0.1 eV lower in r²SCAN in 18 of 70 random defects, by 0.55 eV on average (19% of those formation energies) and up to 1.3. After two, a third round did so in 8 of 50 others, by 0.47 eV on average (23% of those formation energies) and up to 1.0. A state with fewer than two unpaired electrons had our DFT code's light search for lower electronic states, and its standard one lowered none of 180 such states. In 139 defects, VASP's r²SCAN levels on the same structures differed by 0.02 eV on average (0.8% of the first layer's HSE06 gap). In 73 cases drawn at random, a wider search from another seed found a passivated form over 0.1 eV lower in r²SCAN for 21, by up to 3.44 eV (74% of its binding energy). In 69 cases, VASP's r²SCAN binding energy on the same structures differed by 0.03 eV on average (0.5%).", "notes": ["The lone interstitial: In HSE06's charge −1 it brings the new bonds Al5–O89, Al15–O217, Al26–O188, Al30–F236, Al38–O81, Al44–F236 and Al51–O191. Charge +1 is lower in part of the gap, with holes in a new bond between two of the stack's anions beside the F.", "Bare: In HSE06 the far atoms' potential fits the model of charge +2 poorly, so its correction is less sure.", "Bare: No vacancy was annealed. An ionic glass can close up around an ionised one, so charge +2 may reach lower forms, which would raise its levels. In two bulk cells of amorphous IGZO, anneals gained 0.5 to 0.9 eV, though much of that may have been the glass's own ageing.", "With the passivant: In HSE06 these atoms have left their sites in the clean stack, by up to 2.2 Å: in charge −1, Al23. The energies and levels of such a charge include that rearrangement.", "With the passivant: A level within about 1 eV of an edge of amorphous Al₂O₃ may be that of a carrier which the glass traps by itself, beside the defect."], "conventions": "Edges, levels and orbitals count from each functional's own valence edge of amorphous Al₂O₃, where that layer comes nearest to the bare defect, though a lone interstitial inside that layer counts from the edge at its own place. A built-in field makes that edge vary with depth, which moves any energy that changes the charge. A binding energy is what it takes to remove the passivant, and a reaction energy is negative where passivation gives energy off. An energy at an edge or at mid-gap has the Fermi level there in amorphous Al₂O₃, and each defect in its lowest held charge. Atoms keep their numbers in the clean stack, added ones follow those, and z runs across the layers. Each near atom is at its periodic image nearest the defect, so a bond may cross the cell's edge. An IAO charge is an atom's charge in our DFT code's intrinsic atomic orbitals.", "band_edges_eV": {"HSE06": {"amorphous Al₂O₃": {"valence": 0.0, "conduction": 5.44}, "amorphous SiO₂": {"valence": -0.52, "conduction": 6.95}}, "HISS": {"amorphous Al₂O₃": {"valence": 0.0, "conduction": 6.51}, "amorphous SiO₂": {"valence": -0.51, "conduction": 8.03}}, "TASK": {"amorphous Al₂O₃": {"valence": 0.0, "conduction": 6.12}, "amorphous SiO₂": {"valence": -0.52, "conduction": 7.97}}, "r²SCAN": {"amorphous Al₂O₃": {"valence": 0.0, "conduction": 4.37}, "amorphous SiO₂": {"valence": -0.51, "conduction": 5.85}}}, "binding_energy_eV": {"against a free F atom": {"with both in charge +1": {"HSE06": 7.1, "HISS": 7.3, "r²SCAN": 7.41}, "with both in charge 0": {"HSE06": 5.43, "HISS": 5.7, "r²SCAN": 5.79}, "at the valence edge": {"HSE06": 2.71, "HISS": 2.17, "r²SCAN": 4.0}, "at mid-gap": {"HSE06": 5.43, "HISS": 5.42, "r²SCAN": 6.18}, "at the conduction edge": {"HSE06": 6.68, "HISS": 7.16, "r²SCAN": 6.8}}, "against interstitial F, as found at one place 5.1 Å into the amorphous Al₂O₃": {"at the valence edge, with that as the fluoride ion": {"HSE06": 1.34, "r²SCAN": 1.46}, "at mid-gap, with that as the fluoride ion": {"HSE06": 1.34, "r²SCAN": 1.46}, "at the conduction edge, with that as the fluoride ion": {"HSE06": -0.13, "r²SCAN": -0.12}, "at the valence edge, with that in its lowest charge, which in HSE06 is +1": {"HSE06": -0.79, "r²SCAN": 1.15}}}, "reaction_energy_at_mid-gap_eV": {"exchanging atoms with F₂ molecules": {"HSE06": -4.65, "HISS": -4.77, "r²SCAN": -5.33}, "from HF, giving off 1/2 H₂": {"HSE06": -1.75, "HISS": -1.73, "r²SCAN": -2.51}}, "effect on the gap of amorphous Al₂O₃": {"bare, it has a deep level in the gap; with the passivant, it has a deep level in the gap": ["HSE06", "HISS", "TASK", "r²SCAN"]}, "lowest_held_charges_as_the_Fermi_level_rises_through_that_gap": {"bare": {"HSE06": ["+2", "0"], "HISS": ["+2", "0"], "TASK": ["+2", "0"], "r²SCAN": ["+2", "0"]}, "passivated": {"HSE06": ["+1", "−1"], "HISS": ["+1", "−1"], "TASK": ["+1", "−1"], "r²SCAN": ["+1", "−1"]}}, "charge_transition_levels_eV": {"bare": {"+2/+1, which are never the lowest together in HSE06": {"HSE06": 4.38, "HISS": 5.13, "TASK": 3.66, "r²SCAN": 3.42}, "+2/0": {"HSE06": 3.87, "HISS": 4.67, "TASK": 3.24, "r²SCAN": 2.96}, "+1/0, which are never the lowest together in HSE06": {"HSE06": 3.36, "HISS": 4.2, "TASK": 2.82, "r²SCAN": 2.51}}, "passivated": {"+1/0, which are never the lowest together in HSE06": {"HSE06": 5.03, "HISS": 5.8, "TASK": 4.71, "r²SCAN": 4.14}, "+1/−1": {"HSE06": 4.61, "HISS": 5.42, "TASK": 4.2, "r²SCAN": 3.75}, "0/−1, which are never the lowest together in HSE06": {"HSE06": 4.18, "HISS": 5.05, "TASK": 3.68, "r²SCAN": 3.37}}}, "agreement_of_the_functionals": {"spread_of_the_binding_energy_at_mid-gap": "0.76 eV, or 14% of HSE06's binding energy", "all_give_the_reaction_with_the_elements_one_sign": true}, "bare_at_mid-gap_in_HSE06": [{"charge": "+2", "net_spin_moment_mu_B": 0, "atoms": [{"atom": "Al38", "bonds_angstrom": {"O128": 1.709, "O70": 1.754, "O96": 1.755, "O57": 1.955}, "bond_angles_degrees": [87.9, 100.7, 102.5, 108.8, 126.4, 134.2], "iao_charge": 1.36, "iao_charge_in_the_clean_stack": 1.34}, {"atom": "Al23", "bonds_angstrom": {"O218": 1.73, "O94": 1.759, "O75": 1.766, "O58": 1.803}, "bond_angles_degrees": [85.0, 97.3, 100.6, 115.5, 124.8, 126.2], "iao_charge": 1.38, "iao_charge_in_the_clean_stack": 1.32}, {"atom": "Al6", "bonds_angstrom": {"O110": 1.711, "O206": 1.768, "O94": 1.802, "O86": 1.831}, "bond_angles_degrees": [80.8, 99.2, 101.3, 120.2, 125.2, 127.4], "iao_charge": 1.4, "iao_charge_in_the_clean_stack": 1.34}, {"atom": "Al8", "bonds_angstrom": {"O116": 1.832, "O118": 1.835, "O125": 1.851, "O207": 1.87, "O77": 2.062}, "iao_charge": 1.33, "iao_charge_in_the_clean_stack": 1.31}, {"atom": "O178", "bonds_angstrom": {"Al52": 1.723, "Al13": 1.845, "Al4": 1.898}, "bond_angles_degrees": [83.0, 131.0, 145.4], "iao_charge": -0.91, "iao_charge_in_the_clean_stack": -0.91}, {"atom": "Al37", "bonds_angstrom": {"O101": 1.69, "O221": 1.794, "O99": 1.819, "O100": 1.861}, "bond_angles_degrees": [84.4, 92.5, 92.6, 120.0, 126.4, 129.0], "iao_charge": 1.39, "iao_charge_in_the_clean_stack": 1.35}, {"atom": "O197", "bonds_angstrom": {"Si155": 1.631, "Al27": 1.715}, "bond_angles_degrees": [160.5], "iao_charge": -0.94, "iao_charge_in_the_clean_stack": -0.89}, {"atom": "Al47", "bonds_angstrom": {"O179": 1.741, "O200": 1.797, "O129": 1.802, "O205": 1.845}, "bond_angles_degrees": [91.8, 95.4, 105.7, 106.2, 111.1, 142.8], "iao_charge": 1.38, "iao_charge_in_the_clean_stack": 1.35}], "distances_across_the_defect_angstrom": {"Al23–Al6": 3.22, "Al38–Al23": 4.19, "Al38–Al6": 4.62}, "new_bonds_angstrom": {"Al3–O74": 2.05, "Al13–O178": 1.84, "Al15–O189": 2.0, "Al19–O106": 2.1, "Al32–O177": 2.2, "Al38–O57": 1.96, "Al46–O92": 2.0}, "broken_bonds_angstrom": {"Al8–O178": 3.01, "Al37–O197": 2.98, "Al47–O116": 2.79}, "largest_move_of_a_host_atom_angstrom": {"within 5 Å": 1.12, "beyond": 0.89}, "included_correction_for_periodic_images_eV": 0.61}], "passivated_in_HSE06": [{"charge": "+1", "net_spin_moment_mu_B": 0, "atoms": [{"atom": "F236", "bonds_angstrom": {"Al38": 1.765, "Al23": 1.907}, "bond_angles_degrees": [137.4], "iao_charge": -0.49}], "new_bonds_angstrom": {"Al23–F236": 1.91, "Al38–F236": 1.77}, "largest_move_of_a_host_atom_angstrom": {"within 5 Å": 0.38, "beyond": 0.2}, "included_correction_for_periodic_images_eV": 0.16, "near_atoms_angstrom": {"F236": [0.28, -0.18, -0.41], "Al23": [-1.5, -0.87, -0.45], "O94": [-1.94, 0.63, 0.37], "Al6": [-0.67, 1.46, 1.33], "Al38": [1.92, -0.83, -0.27], "O110": [1.03, 1.71, 1.32], "O218": [-0.91, -2.45, 0.23], "O75": [-1.56, -0.42, -2.16], "O128": [2.26, -0.58, 1.38], "O96": [1.6, -2.38, -0.93], "O206": [-1.47, 0.6, 2.64], "Si132": [2.41, 0.97, 1.72], "O70": [3.03, 0.0, -1.29], "Al26": [-0.66, 0.6, -3.23], "O81": [0.81, -0.4, -3.33], "Al13": [0.57, -3.47, -0.01], "O189": [-0.61, 2.22, -2.79]}}, {"charge": "0", "net_spin_moment_mu_B": 1, "atoms": [{"atom": "F236", "bonds_angstrom": {"Al23": 1.832, "Al6": 1.85}, "bond_angles_degrees": [98.2], "iao_charge": -0.51}, {"atom": "Al38", "bonds_angstrom": {"O128": 1.715, "O70": 1.754, "O96": 1.781}, "bond_angles_degrees": [100.1, 108.0, 114.1], "iao_charge": 1.06, "iao_charge_in_the_clean_stack": 1.34}], "new_bonds_angstrom": {"Al6–F236": 1.85, "Al23–F236": 1.83}, "largest_move_of_a_host_atom_angstrom": {"within 5 Å": 1.33, "beyond": 0.18}, "hirshfeld_spins": {"Al38": 0.39, "Al31": 0.17, "O64": 0.06}, "hyperfine_couplings_MHz": [{"atom": "Al38", "isotope": "Al-27", "isotropic": 760.3, "principal_values": [722.4, 722.9, 835.6]}, {"atom": "Al31", "isotope": "Al-27", "isotropic": 131.7, "principal_values": [121.4, 121.6, 152.1]}, {"atom": "O64", "isotope": "O-17", "isotropic": -84.6, "principal_values": [-97.7, -78.2, -77.9]}, {"atom": "O70", "isotope": "O-17", "isotropic": -58.7, "principal_values": [-74.0, -51.2, -50.8]}], "localised_orbitals": [{"eV": 3.14, "spin": "up", "filling": 1.0, "share_on_the_near_atoms": 0.53, "largest_shares": {"Al38": 0.4, "Al31": 0.14, "O64": 0.08, "O70": 0.06}}], "included_correction_for_periodic_images_eV": 0.0}, {"charge": "−1", "net_spin_moment_mu_B": 0, "atoms": [{"atom": "F236", "bonds_angstrom": {"Al38": 1.773, "Al6": 1.95}, "bond_angles_degrees": [133.6], "iao_charge": -0.5}, {"atom": "Al23", "bonds_angstrom": {"O94": 1.775, "O75": 1.781, "O58": 1.97, "Al10": 2.782}, "bond_angles_degrees": [80.1, 93.9, 95.2, 102.4, 116.1, 141.4], "iao_charge": 0.81, "iao_charge_in_the_clean_stack": 1.32}, {"atom": "O218", "bonds_angstrom": {"Al13": 1.756, "Al33": 1.843, "Al4": 1.956}, "bond_angles_degrees": [90.2, 124.7, 145.1], "iao_charge": -0.9, "iao_charge_in_the_clean_stack": -0.89}, {"atom": "Al33", "bonds_angstrom": {"O58": 1.793, "O75": 1.793, "O73": 1.799, "O218": 1.843}, "bond_angles_degrees": [84.8, 95.5, 96.8, 100.0, 126.6, 158.7], "iao_charge": 1.37, "iao_charge_in_the_clean_stack": 1.38}, {"atom": "O212", "bonds_angstrom": {"Al42": 1.713, "Al44": 1.715}, "bond_angles_degrees": [118.7], "iao_charge": -0.93, "iao_charge_in_the_clean_stack": -0.9}], "new_bonds_angstrom": {"Al6–F236": 1.95, "Al10–Al23": 2.78, "Al33–O218": 1.84, "Al38–F236": 1.77}, "broken_bonds_angstrom": {"Al23–O218": 4.02, "Al33–O212": 2.71}, "largest_move_of_a_host_atom_angstrom": {"within 5 Å": 2.2, "beyond": 0.28}, "localised_orbitals": [{"eV": 3.12, "spin": "both", "filling": 1.0, "share_on_the_near_atoms": 0.44, "largest_shares": {"Al23": 0.37, "Al10": 0.12, "Al47": 0.08, "O169": 0.07}}], "included_correction_for_periodic_images_eV": 0.02}], "higher_forms_with_the_passivant": {"charge +1": {"r²SCAN": [{"eV_higher": 0.56, "net_spin_moment_mu_B": 0, "new_bonds_angstrom": {"Al6–F236": 1.9, "Al23–F236": 1.83, "Al38–O57": 2.12}}, {"eV_higher": 1.0, "net_spin_moment_mu_B": 0, "new_bonds_angstrom": {"Al6–F236": 1.77, "Al38–O57": 2.0, "Al52–F236": 1.89}}, {"eV_higher": 1.21, "net_spin_moment_mu_B": 0, "new_bonds_angstrom": {"Al6–F236": 1.73, "Al23–F236": 1.95, "Al31–O94": 1.88, "Al38–O57": 2.05}, "broken_bonds_angstrom": {"Al6–O94": 3.05}}]}, "charge 0": {"HSE06": [{"eV_higher": 0.09, "net_spin_moment_mu_B": 1, "new_bonds_angstrom": {"Al23–F236": 1.99, "Al38–F236": 1.77}}], "r²SCAN": [{"eV_higher": 0.15, "net_spin_moment_mu_B": 1, "new_bonds_angstrom": {"Al6–F236": 1.94, "Al33–O218": 1.85, "Al38–F236": 1.78}, "broken_bonds_angstrom": {"Al23–O218": 3.84, "Al33–O212": 2.51}}]}, "charge −1": {"r²SCAN": [{"eV_higher": 0.46, "net_spin_moment_mu_B": 0, "new_bonds_angstrom": {"Al5–O89": 1.98, "Al23–F236": 2.15, "Al38–F236": 1.79, "Al51–O73": 1.92}, "broken_bonds_angstrom": {"Al30–O175": 2.52, "Al37–O197": 2.55, "Al51–O114": 2.47}}, {"eV_higher": 0.65, "net_spin_moment_mu_B": 0, "new_bonds_angstrom": {"Al6–F236": 1.84, "Al23–F236": 1.86, "Al31–Al38": 2.64}}]}}, "run_times": ["r²SCAN relaxation in our DFT code, 46 runs (234 to 236 atoms): 40 to 799 s each on 16 vCPUs (AMD EPYC, AMD EPYC 9755, Intel Xeon, Intel Xeon 6975P-C).", "search of the defect's forms with the learned potential PET-MAD, 6 runs (234 to 236 atoms): 208 to 951 s each on 16 vCPUs (AMD EPYC).", "r²SCAN single point with a search for lower states in our DFT code, 11 runs (234 to 236 atoms): 67 to 268 s each on 16 vCPUs (AMD EPYC, Intel Xeon).", "r²SCAN rough single points on the proposed forms in our DFT code, 12 runs (234 to 236 atoms): 21 to 163 s each on 16 vCPUs (AMD EPYC, Intel Xeon).", "relaxations with a learned potential, and not DFT, 17 runs (234 to 236 atoms): 7 to 18 s each on one shared H100.", "HSE06 relaxation in our DFT code, 4 runs (234 to 235 atoms): 12 to 18 s each on one H200.", "HSE06 single point with a search for lower states in our DFT code, 2 runs (234 to 235 atoms): 25 to 30 s each on one H200.", "HSE06 relaxation in our DFT code, 5 runs (234 to 235 atoms): 12 to 22 s each on one H100.", "HSE06 single point with a search for lower states in our DFT code, 5 runs (234 to 235 atoms): 25 to 29 s each on one H100.", "HISS single point with a search for lower states in our DFT code, 2 runs (234 to 235 atoms): 36 to 53 s each on one H200.", "HISS single point with a search for lower states in our DFT code, 5 runs (234 to 235 atoms): 38 to 48 s each on one H100.", "TASK single point with a search for lower states in our DFT code, 4 runs (234 to 235 atoms): 71 to 152 s each on 16 vCPUs (AMD EPYC).", "r²SCAN relaxation in our DFT code, 15 runs (235 atoms): 10 to 19 s each on one H100.", "r²SCAN single point with a search for lower states in our DFT code, 4 runs (235 atoms): 10 to 13 s each on one H100.", "TASK single point with a search for lower states in our DFT code, 3 runs (235 atoms): 10 to 13 s each on one H100.", "HSE06 relaxation in our DFT code, 3 runs (236 atoms): 384 to 579 s each on 16 vCPUs (AMD EPYC, Intel Xeon).", "HSE06 single point with a search for lower states in our DFT code, 3 runs (236 atoms): 659 to 1,070 s each on 16 vCPUs (AMD EPYC, Intel Xeon)."]}